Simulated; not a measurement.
{"formula": "Ti2PdAu", "space_group": "P4/mmm", "property": "optical response and colour of a metal", "method": {"name": "r²SCAN", "program": "dft", "known_error": "In our tests on 21 metals, its reflectance near 633 nm missed the measured one by 4 percentage points in the median, but by 19 to 28 in copper, TiN and AuAl₂, and in an earlier test by 38 in VN."}, "notes": ["The spectrum is that of independent particles, without local fields or spin–orbit coupling. The free electrons' damping isn't calculated, but taken as 0.1 eV. The transitions between bands are smeared by 0.1 eV, and their lifetimes, which would smooth peaks and dips, are left out.", "A reflectance is a flat surface's at normal incidence, and the colour is that of its mirror reflection in daylight. They and ε are means over polarisations. The film is free-standing and has that mean ε, and the sunlight is AM1.5G. The sphere is far smaller than the wavelength, and a value for a range is a mean over photon energy.", "r²SCAN puts the filled d bands of Au too high, so any transitions from them begin too low, in a true metal by some tenths of an eV. These are the figures of the magnetic order that is given, and can change much with that order. The plasma energy and colour can be far off if the moments are false.", "The lowest plasmon is taken as the first energy at which ε₁ rises through zero with an ε₂ under 2, or under 5 if that zero is sharp. The strongest peak of energy loss can lie far higher. Over 8 eV ε₁ often grazes zero, so the plasmon can be many eV wide, and another zero could have counted. Its energy hasn't been tested against measurement.", "The remaining notes are on the crystal's structure and ground state.", "r²SCAN can give a metal moments that are too large, or that the real one lacks, and can choose the wrong order."], "structure": {"cell": {"a": 4.009, "c": 3.998}, "sites": [["Ti", "2e", 0, 0.5, 0.5], ["Pd", "1a", 0, 0, 0], ["Au", "1c", 0.5, 0.5, 0]], "relaxed_in": "r²SCAN", "starting_structure": "a calculated one from the Alexandria database"}, "values": {"unscreened_plasma_energy_of_free_electrons_eV": 5.02, "least_unscreened_plasma_energy_over_polarisations_eV": 4.92, "polarisation_of_plasmon_and_onset": "none, as they are those of the mean ε", "lowest_plasmon_eV": 11.92, "interband_onset_eV": null, "reflectance_percent": {"450 nm": 48, "550 nm": 48, "633 nm": 53, "650 nm": 55}, "permittivity_at_633_nm": {"ε1": -3.5, "ε2": 15}, "interband_ε2": {"0.5 eV": 64, "0.75 eV": 34, "1 eV": 32, "1.25 eV": 26, "1.5 eV": 20, "2 eV": 14, "3 eV": 11, "5 eV": 9.4}, "plasmonic_quality_−ε1/ε2_at_633_nm": 0.23, "colour_CIELAB": {"L*": 76, "a*": 3, "b*": 2, "C*": 3}, "sunlight_absorbed_by_an_opaque_piece_percent": 39, "daylight_through_a_10_nm_film_percent": 30, "width_of_hyperbolic_range_eV": 0.0, "absorption_of_a_small_sphere_in_water_um2_per_um3": {"400 to 700 nm": 18, "700 to 1350 nm": 6.0}, "mean_interband_ε2_from_800_to_2500_nm": 32}, "ground_state": {"method": "r²SCAN", "program": "dft", "energy_above_hull_meV_per_atom": 45, "magnetic_order": "antiferromagnetic"}, "notes_on_the_results": {"notes": ["The free electrons' plasma energy is 5.02 eV (4.9 across c and 5.2 along c). The mean ε₁ first rises through zero at 3.14 eV, but with an ε₂ of 11 that is too damped to count as a plasmon. The lowest zero that is sharp, or has little loss, is the plasmon at 11.92 eV.", "The mean ε₂ of the transitions between bands is already over 1 at 0.3 eV, the lowest energy that is looked at, so no onset is given. A clear window, in which it stays under 1 just above the plasmon, is looked for only where the plasmon lies under 5 eV.", "At 633 nm, depending on the polarisation, it reflects 57% across c and 47% along c, a contrast of 9 points by the unrounded values.", "The absorption of a small sphere of it in water has no strong, clear peak between 0.5 and 5 eV, but rises to 57 μm² per μm³ by 5 eV. The sphere's plasmon needs ε₁ near −3.5 and a small ε₂.", "From 2.21 eV to 5.08 eV, ε₁ is negative for one polarisation and positive for another, and that is the widest of several such stretches. But to count as hyperbolic it has to be larger in size than ε₂ in both, and no such range is 0.05 eV wide. Within that stretch it comes nearest at 4.48 eV, where ε is −3.5 + 9.3i across c and 5.2 + 9.7i along c."]}, "run_times": {"this_property": ["r²SCAN single point with independent-particle optics (8 atoms, 1,728 k-points, 133 bands, k·p interpolation between the k-points, spin-polarised): 1.8 min on 16 vCPUs (AMD EPYC)."]}}